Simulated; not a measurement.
{"formula": "La2MgGa7", "space_group": "P-4m2", "property": "phonon-limited electrical resistivity", "method": {"name": "Harmonic phonons and their coupling to the electrons by linear response in r²SCAN, without spin–orbit coupling, and then the Boltzmann equation, whose result our own script scales to the converged plasma energy", "program": "dft", "known_error": "In our tests it gave 0.35 to 1.6 times the measured resistivities of 37 compounds, and typically 0.85 times."}, "notes": ["The mesh of phonons stands for a supercell 12 Å wide. The electrons' smearing of 0.4 eV, with which the phonons were calculated, can hide a weak charge-density wave. For the sums over the Fermi surface, the phonons and their coupling were interpolated onto a much denser mesh.", "The resistivity that is given without an axis is the inverse of the conductivity's mean over directions, the mean free path is a mean too, and the plasma energy a root mean square.", "In our tests on 20 superconductors, λ in r²SCAN was typically 1.5 times the value inferred from experiment."], "caution": "Some of these results are doubtful; see the notes after them.", "structure": {"cell": {"a": 4.391, "c": 10.779}, "sites": [["La", "2g", 0, 0.5, 0.2591], ["Mg", "1a", 0, 0, 0], ["Ga", "1b", 0.5, 0.5, 0], ["Ga", "1c", 0.5, 0.5, 0.5], ["Ga", "1d", 0, 0, 0.5], ["Ga", "2g", 0, 0.5, 0.6281], ["Ga", "2g", 0, 0.5, 0.8582]], "relaxed_in": "r²SCAN", "starting_structure": "a calculated one from the Alexandria database"}, "values": {"resistivity_300K_microohm_cm": 47, "resistivity_by_axis_300K_microohm_cm": {"a": 48, "c": 45}, "resistivity_rise_300K_percent_per_K": 0.35, "resistivity_77K_microohm_cm": 9.1, "resistivity_of_8nm_wire_along_best_of_three_axes_300K_microohm_cm": 60, "current_weighted_mean_free_path_300K_nm": 3.9, "drude_lifetime_300K_fs": 5.7, "electronic_thermal_conductivity_by_wiedemann_franz_300K_W_per_m_K": 16, "plasma_energy_eV": 4.3, "plasma_energy_by_axis_eV": {"a": 4.2, "c": 4.3}, "root_mean_square_fermi_speed_1e6_m_per_s": 0.52, "states_of_both_spins_at_fermi_level_per_eV_per_atom": 0.53, "electron_phonon_coupling_lambda": 0.74, "transport_electron_phonon_coupling": 0.75, "phonon_energy_below_which_half_of_the_transport_coupling_lies_meV": 11, "phonon_energy_below_which_half_of_the_resistivity_at_77K_lies_meV": 9.7}, "ground_state": {"method": "r²SCAN", "program": "dft", "energy_above_hull_meV_per_atom": 21, "magnetic_order": "none"}, "notes_on_the_results": {"notes": ["The density of states is averaged over much less than 0.1 eV, and a mean over that range differs from it.", "In μΩ cm, the resistivity is 1207 times the transport coupling, λ_tr, over the square of the plasma energy in eV, times 0.98 for how fully 300 K excites the phonons, and times 0.96 for the rest: the current favours the states that scatter least, and the bands change within kT of the Fermi level. The rise with temperature and the value at 77 K are by Ziman's formula, which at 77 K lay 10 to 80% above the full Boltzmann equation in our tests.", "The wire is a square one along c, the best of three directions at right angles, whose walls scatter every electron diffusely. Wires in other directions may differ: in our two tests on cubic metals, they gave up to 7% more in NiAl, and about twice as much in ReO₃.", "The mean free path isn't scaled to the converged plasma energy, and its convergence with the mesh for the Fermi surface wasn't checked. With an eighth of the points on the mesh for the Fermi surface, the resistivity comes out 1% lower, and the wire's differs by 1%. The full mesh's density of states is within 3% of the converged one. The phonons' own mesh wasn't refined. At q = (0, 0, 0.5), q = (0.5, 0, 0.5) and q = (0.5, 0.5, 0.5) in the reciprocal axes of the cell that is given, where a distortion would double the primitive cell, the phonons are merely interpolated, so an instability there could be missed."]}, "run_times": {"this_property": ["r²SCAN single point, 2 runs (10 atoms): 12 s (64 k-points) and 28 s (432 k-points) on 4 vCPUs (Intel Xeon).", "r²SCAN relaxation (10 atoms, 196 k-points, 5 steps): 15 s on 16 vCPUs (Intel Xeon).", "r²SCAN DFPT electron–phonon coupling with its ground state, Boltzmann resistivity and Eliashberg equations (10 atoms, 216 k-points, 8-point q-mesh, 4,096-point fine k- and q-mesh): 45 min on 60 vCPUs (Intel Xeon).", "Together these used 45 vCPU-hours."]}}